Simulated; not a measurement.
{"formula": "Bi3AsTe3S3", "space_group": "R3m", "property": "relaxed structure and formation energy", "method": {"name": "r²SCAN+rVV10", "program": "dft", "known_error": "On layered crystals in our tests, it missed measured formation enthalpies by 0.08 eV per atom and volumes by 1.9% on average. Its competing phases and elements may have used any of our builds. Put on one zero, their energies agreed within 0.13 meV per atom in nine of ten, but about one magnetic run in fifty ended in another state."}, "notes": ["A learned potential took the relaxation's first steps, and DFT finished it. No distortion of lower symmetry was looked for, except any that an order of spins or orbitals brings, so the crystal may be unstable against one.", "The hull is built from a list of measured and predicted phases of these elements, in the same method. Most of those were relaxed by a learned potential and then loosely by DFT, which in a few left the potential's cell as it was.", "Without spin–orbit coupling, which lowers free atoms of Tl, Pb, Bi and Po, the cohesive energy is too high.", "A label such as Bi1 counts that element's sites, in the structure's order.", "Our list of phases has no other structure of this formula, so none was compared.", "Without spin–orbit coupling, the gap in r²SCAN+rVV10 of a compound of Pb, Bi or Po can be far wider than the real one, as it is in PbTe and Bi₂Te₃.", "With spin–orbit coupling a gap in r²SCAN+rVV10 is usually too narrow, so it needn't be nearer the real one than the gap without."], "caution": "Some of these results are doubtful; see the notes after them.", "values": {"formation_energy_eV_per_atom": -0.262, "energy_above_hull_meV_per_atom": 39, "cohesive_energy_eV_per_atom": 3.01, "band_gap_eV": 0.25, "gap_is_direct": false, "least_direct_gap_eV": 0.28, "density_g_per_cm3": 6.83, "volume_Å3_per_atom": 28.71, "magnetic_order": "none", "formation_energy_with_spin_orbit_eV_per_atom": -0.186, "band_gap_with_spin_orbit_eV": 0.0, "states_at_fermi_level_with_spin_orbit_per_eV_per_atom": null, "dimensions_of_bonding": 2, "is_polar": true, "nearest_neighbours_Å": {"Bi–S": 2.76, "As–S": 2.83, "As–Te": 2.83, "Bi–Te": 2.99}, "neighbours": {"Bi1": "6 S (3 at 2.76 and 3 at 2.96 Å) [BiS₆ octahedron, angles 88 to 96°]", "Bi2": "3 Te at 2.99 Å and 3 S at 3.01 Å", "Bi3": "3 S at 2.96 Å and 3 Te at 3.01 Å", "As": "3 Te at 2.83 Å and 3 S at 2.83 Å", "Te1 and Te2": "3 Bi at 2.99 to 3.01 Å", "Te3": "3 As at 2.83 Å", "S1": "3 As at 2.83 Å and 3 Bi at 2.96 Å", "S2": "3 Bi at 2.76 Å", "S3": "6 Bi (3 at 2.96 and 3 at 3.01 Å)"}, "lowest_mixture_of_other_formulas": [{"formula": "Bi2Te2S", "space_group": "R-3m", "share_of_atoms": 0.625, "formation_energy_eV_per_atom": -0.339, "structure_is_from": "the Materials Project"}, {"formula": "As4S4", "space_group": "P2_1/c", "share_of_atoms": 0.2, "formation_energy_eV_per_atom": -0.163, "structure_is_from": "the Materials Project"}, {"formula": "Bi2S3", "space_group": "Pnma", "share_of_atoms": 0.125, "formation_energy_eV_per_atom": -0.454, "structure_is_from": "the Materials Project"}, {"formula": "Te", "share_of_atoms": 0.05}], "energy_above_that_mixture_meV_per_atom": 39}, "structure": {"cell": {"a": 4.109, "c": 58.888}, "sites": [["Bi", "3a", 0, 0, 0], ["Bi", "3a", 0, 0, 0.1049], ["Bi", "3a", 0, 0, 0.4996], ["As", "3a", 0, 0, 0.6104], ["Te", "3a", 0, 0, 0.1977], ["Te", "3a", 0, 0, 0.4072], ["Te", "3a", 0, 0, 0.9176], ["S", "3a", 0, 0, 0.3034], ["S", "3a", 0, 0, 0.6905], ["S", "3a", 0, 0, 0.8029]], "relaxed_in": "r²SCAN+rVV10", "before_relaxation": {"source": "a calculated one, made by putting other elements into a structure from the Materials Project or the Crystallography Open Database and relaxing it with the learned potential PET-OMat", "space_group": "R3m", "cell": {"a": 4.159, "c": 60.544}, "sites": [["Bi", "3a", 0, 0, 0], ["Bi", "3a", 0, 0, 0.1053], ["Bi", "3a", 0, 0, 0.4981], ["As", "3a", 0, 0, 0.6123], ["Te", "3a", 0, 0, 0.1952], ["Te", "3a", 0, 0, 0.4085], ["Te", "3a", 0, 0, 0.9204], ["S", "3a", 0, 0, 0.3041], ["S", "3a", 0, 0, 0.6898], ["S", "3a", 0, 0, 0.8022]]}}, "notes_on_the_results": {"notes": ["The values with spin–orbit coupling rest on a further run, with no atom moved. All the others leave it out. In our tests on four compounds of Pb, formation energies lay 0.12 eV per atom below measured enthalpies on average without the coupling, and 0.03 below with it. Its states at the Fermi level have no value with spin–orbit coupling, since the mesh of k-points doesn't resolve so few.", "With a gap as narrow as this crystal's, r²SCAN+rVV10 can put the wrong valley lowest, as it does in Ge.", "Through its 6 S, Bi1 shares edges with 6 Bi. Through their 3 S, Bi2 and Bi3 each share edges with 3 Bi, and corners with 9 Bi (Bi–S–Bi 86 to 179°). Through its 3 As, Te3 shares corners with 6 Te (Te–As–Te 93°).", "The strongest bonds, judged by their lengths, form layers, and the shortest contact between those is Te–S at 3.78 Å.", "The formation energy is relative to rhombohedral Bi, grey As, trigonal Te and orthorhombic S₈.", "No moments survive from a start with parallel spins.", "The band gap is indirect, from a point near k = (0.06, 0, 0.62) to Γ. At their nearest, the two edges' k-points lie 0.12 Å⁻¹ apart. The least direct gap lies at Γ. Here k is in the reciprocal axes of the conventional cell.", "With spin–orbit coupling any gap is at most 0.03 eV."]}, "run_times": {"relaxation_and_ground_state": ["The learned potential PET-MAD, first guess at the structure, which DFT may not use (10 atoms): 12 s on 4 vCPUs (AMD EPYC).", "r²SCAN+rVV10 single point, 4 runs (10 atoms, 49 k-points): from 9 s to 17 s (spin-polarised) on 4 vCPUs (AMD EPYC), summing to 47 s.", "r²SCAN+rVV10 relaxation, 2 runs (10 atoms): 16 s (100 k-points, 8 steps) and 20 s (169 k-points, 5 steps) on 16 vCPUs (AMD EPYC).", "r²SCAN+rVV10 single point with band energies (10 atoms, 100 k-points, bands at 64 k-points): 12 s on 16 vCPUs (AMD EPYC).", "r²SCAN+rVV10 single point with band energies, 5 runs (10 atoms, 100 k-points): from 13 s to 18 s (both of those: bands at 19 k-points) on 4 vCPUs (AMD EPYC), summing to 72 s.", "r²SCAN+rVV10+SOC single point with band energies, 2 runs (10 atoms, 49 k-points): 14 s (bands at 11 k-points) and 36 s (with a search for the band edges over many further k-points) on 16 vCPUs (AMD EPYC).", "r²SCAN+rVV10+SOC single point with density of states (10 atoms, 100 k-points, 800-point k-mesh for the density of states): 2.0 min on 16 vCPUs (AMD EPYC).", "Together these used 67 vCPU-minutes."]}}